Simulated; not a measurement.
{"formula": "Sr3Fe2TiO9", "space_group": "P-3m1", "property": "Bader charges", "method": {"name": "r²SCAN+U (U = 2.5 eV on Fe and 1.4 eV on Ti), with Bader's analysis of the density", "program": "our DFT code", "known_error": "In our tests on over 100 crystals, our DFT code's and VASP's mean charges of an element differed by 0.01 e in the median, and by about 0.3 e at most, in perchlorates, where our DFT code's match a calculation with all the electrons."}, "notes": ["Sites are numbered by element in the order of the structure's list, and are given only where an element's atoms differ by 0.05 e or more.", "A Bader charge is not an oxidation state: in a salt it's usually smaller, and in an alloy it also counts how the atoms share the space.", "Our own script averages the atoms' charges, and gives any maximum of the density on a bond between two like atoms of a non-metal or metalloid to those atoms.", "Electrons between the atoms, as in an electride, count as an atom's unless the density has a maximum there.", "The remaining notes are on the crystal's structure and ground state.", "r²SCAN+U can choose the wrong magnetic order, or give one to a crystal that really has none."], "caution": "The crystal's structure or ground state is in some doubt; see the notes after the results.", "structure": {"cell": {"a": 5.475, "c": 6.697}, "sites": [["Sr", "1a", 0, 0, 0], ["Sr", "2d", "1/3", "2/3", 0.3313], ["Fe", "2d", "1/3", "2/3", 0.8332], ["Ti", "1b", 0, 0, 0.5], ["O", "3e", 0.5, 0, 0], ["O", "6i", 0.1674, 0.8326, 0.6681]], "relaxed_in": "r²SCAN+U (U = 2.5 eV on Fe and 1.4 eV on Ti)", "starting_structure": "a calculated one from the Alexandria database"}, "values": {"mean_charges_e": {"Sr": 1.63, "Fe": 1.97, "Ti": 2.35, "O": -1.24}, "charges_of_unlike_sites_e": {"O1": -1.19, "O2": -1.27}, "mean_basin_volumes_Å3": {"Sr": 15.2, "Fe": 6.7, "Ti": 6.6, "O": 12.0}}, "ground_state": {"method": "r²SCAN+U", "program": "our DFT code", "energy_above_hull_meV_per_atom": 14, "magnetic_order": "ferromagnetic"}, "notes_on_the_results": {"notes": ["The remaining notes are on the crystal's structure and ground state.", "The Fe ions lie on a symmetry axis and, by a rough count from the net moment, may have their d level partly filled, and no run started from a Jahn–Teller distortion that alternates from ion to ion. So r²SCAN+U could have missed a gap that needs such a distortion, or an order of the orbitals or charges.", "The crystal comes out as a metal with its U, which suits insulators: a U favours moments, and an order of charges or orbitals that would open a gap can be missed."]}, "run_times": {"this_property": ["Our DFT code, r²SCAN+U single point with Bader charges (15 atoms, 486 k-points, spin-polarised): 32 s on 16 vCPUs (AMD EPYC)."]}}